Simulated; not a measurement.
{"material": "amorphous SiO₂/largely crystalline HfO₂ with an oxide layer of In", "family": "dipole layers between amorphous silica and largely crystalline hafnia", "design": {"dopant": "In", "codopant": null, "share": 50}, "added_cations_1e14_per_cm2": {"In": 7.26}, "method": "Learned potentials made this structure. NEP89 quenched the two films, and PET-MAD relaxed them, and then, with every mass set to 25 u, melted the middle of the stack at 5000 K, held it at 3200 K for 4.5 ps, cooled it to 1400 K in 9 ps and then to 100 K, and relaxed it. r²SCAN at 500 eV (PAW, Γ point, dipole correction) then relaxed it for up to 12 steps, towards 0.12 eV/Å. Atoms tagged 0 stayed where the potentials put them, and those tagged 2 moved as one body. The undoped stacks' and crystalline oxides' values were calculated beforehand in the DFT code, with the same PAW files. A threshold shift is the vacuum step of a blank, which is the same stack with a layer of HfO₂, less this stack's.", "check_against_measurements": "This method missed its check: for six elements, differences between mean shifts were 0.32 V off, where 0.25 was allowed and predicting no change gives 0.44. That supports a large change's direction, and not its size. The other quantities are unchecked. No measured shift was compared for In.", "limits": "There is no silicon channel, gate metal or fixed charge, and the layer was put at the interface by hand. The potentials have no explicit long-range electrostatics. PET-MAD's energies favour large dipoles more than r²SCAN's do, so it probably exaggerates differences between layers. The slab's free faces can set its gap. The melt's height is fixed by an assumed volume for each oxide, which the added thickness mostly repeats.", "note": "This is one small glass. Its step scatters from glass to glass by 0.6 to 1.2 V, depending on the layer, so only the mean of many is a prediction. A state's shares are as the DFT code divides it among the atoms, and another division would give other shares.", "zero_of_the_shifts": "The blank only adds HfO₂ to HfO₂, which should shift nothing, yet its vacuum step lies 0.26 ± 0.05 V from that of the stack with no layer, for an unknown cause. So the zero of these shifts is unsure by about that much, and those from the blank were mostly more negative than the measured ones. This layer's mean shift is negative from the blank and positive from the stack with no layer, so the calculation doesn't show which way it moves a threshold.", "threshold_shift_of_all_cells_V": {"mean": -0.026, "standard_error": 0.066, "cells": 124, "mean_from_the_stack_with_no_layer": 0.25}, "r2SCAN": {"vacuum_step_hafnia_less_silica_eV": -1.92, "slab_gap_eV": 2.336, "highest_filled_state_shares": {"O": 0.94, "Si": 0.02, "Hf": 0.03, "In": 0.01}, "lowest_empty_state_shares": {"O": 0.54, "Si": 0.02, "Hf": 0.05, "In": 0.39}, "threshold_shift_V": 0.361, "largest_force_left_eV_per_angstrom": 0.099, "dopants": {"In": {"effective_coordination_number": 4.87, "oxygen_bond_angstrom": 2.133, "share_of_its_oxygens_on_Si": 0.29, "share_of_its_oxygens_on_Hf": 0.84}}, "Si_O_Si_bridges": 43, "oxygens_on_one_Si": 10, "O_O_bonds": 0}, "structure_from_the_learned_potentials": {"cell_angstrom": [10.5, 10.5, 29.0], "elements": "O O Si O O O O Si Si O O Si O O O Si O O Si Si Si O O Si O O O Si O O Si Si O O O O O Si Si O O O Si Si O O Si O O Si O O O O O O O O O Si O Si Si O O O O Si Si O O Si O Hf O Hf O Hf Hf O O Hf Hf O O O O Hf O O O O O O O Hf O Hf O Hf O Hf O O Hf O O Hf O O O Hf O Hf O O O O O Hf O O O Hf O O O O Hf Hf O Hf Hf Hf O O O Hf O O O O O Hf O O In In O O O O In In O In In O O O In O In O", "tags": "01110100010100111001001000001100110001001010111011101010000110101111011111221112112122221122211211111212211122222222111112111212122112122221122211111111111111111111", "positions_angstrom": [[2.293, 9.936, 7.233], [6.111, 9.503, 10.906], [7.047, 9.581, 9.6], [2.679, 5.428, 10.873], [10.026, 10.475, 7.438], [0.475, 5.972, 12.427], [7.614, 9.796, 6.129], [3.198, 8.731, 6.638], [0.568, 2.601, 8.706], [2.485, 2.015, 16.318], [9.346, 1.275, 5.341], [4.779, 10.168, 11.53], [1.461, 1.271, 8.714], [9.196, 4.045, 5.472], [9.974, 9.629, 16.045], [6.845, 6.649, 9.71], [7.519, 6.596, 13.428], [6.15, 9.936, 8.285], [1.002, 10.329, 8.132], [10.496, 0.314, 12.768], [3.392, 6.002, 7.514], [3.493, 7.612, 7.791], [5.908, 4.769, 12.684], [0.441, 7.893, 5.838], [5.853, 1.203, 6.323], [0.282, 7.858, 7.48], [1.754, 5.787, 7.581], [6.083, 5.442, 6.78], [7.771, 5.666, 10.709], [5.022, 1.247, 11.294], [0.398, 6.431, 8.29], [9.341, 2.633, 6.262], [5.793, 6.826, 11.005], [4.442, 3.446, 10.452], [2.081, 8.043, 5.566], [0.166, 2.857, 7.164], [4.703, 9.292, 6.156], [3.137, 4.235, 9.845], [6.062, 10.117, 6.668], [10.09, 9.16, 5.257], [3.046, 4.978, 16.294], [6.029, 2.026, 8.784], [5.904, 4.298, 14.232], [9.2, 10.286, 6.033], [1.05, 9.401, 9.485], [1.673, 3.598, 9.422], [1.926, 9.432, 10.846], [9.614, 5.577, 7.694], [8.194, 0.214, 9.852], [4.466, 5.769, 16.553], [9.716, 2.436, 9.622], [6.267, 6.156, 8.223], [5.493, 5.599, 15.296], [4.55, 5.86, 6.313], [3.491, 9.732, 10.63], [10.116, 6.56, 5.326], [7.469, 5.895, 6.007], [5.995, 3.833, 6.784], [8.076, 2.392, 7.241], [5.694, 2.367, 10.352], [4.532, 9.832, 13.074], [9.087, 5.544, 6.118], [8.641, 1.629, 10.565], [3.85, 4.76, 8.484], [1.336, 0.044, 11.869], [1.813, 7.94, 11.537], [7.616, 8.063, 9.397], [1.372, 6.364, 11.188], [6.465, 2.39, 7.266], [7.274, 2.511, 10.884], [0.449, 6.474, 9.853], [6.814, 6.004, 12.069], [6.211, 4.647, 20.155], [8.082, 0.675, 19.598], [4.56, 0.532, 21.734], [8.052, 1.794, 23.313], [0.995, 4.46, 18.003], [1.037, 5.934, 19.466], [1.078, 0.508, 16.059], [6.298, 2.945, 23.742], [2.862, 4.664, 19.969], [6.3, 8.693, 18.028], [9.798, 4.38, 22.21], [9.749, 9.893, 20.087], [4.559, 5.782, 21.728], [9.805, 0.503, 23.687], [1.048, 0.537, 21.729], [4.554, 7.042, 23.31], [8.13, 1.559, 14.623], [8.027, 9.846, 17.962], [9.807, 8.195, 23.74], [8.055, 8.51, 21.926], [4.556, 8.509, 21.921], [6.375, 9.827, 19.935], [4.948, 4.958, 17.924], [4.552, 1.794, 23.313], [6.31, 1.834, 20.041], [4.487, 6.022, 19.697], [6.226, 7.153, 19.43], [6.313, 3.244, 18.642], [4.688, 2.235, 18.113], [1.049, 1.795, 23.311], [4.454, 7.333, 17.005], [1.048, 3.261, 21.92], [1.051, 7.045, 23.306], [2.808, 9.922, 20.156], [10.329, 2.001, 16.787], [9.601, 3.385, 18.145], [6.308, 0.504, 23.684], [4.551, 3.256, 21.918], [2.801, 5.752, 23.672], [9.804, 9.632, 22.213], [8.047, 5.788, 21.729], [2.8, 4.375, 22.207], [8.049, 3.26, 21.922], [1.043, 5.785, 21.726], [2.579, 1.81, 19.458], [7.892, 4.612, 18.236], [4.534, 9.744, 18.13], [8.031, 6.054, 15.443], [2.851, 7.144, 19.428], [2.802, 8.192, 23.738], [7.869, 2.097, 18.035], [4.461, 0.687, 19.58], [9.801, 4.664, 20.01], [6.302, 5.752, 23.686], [9.69, 7.124, 19.387], [6.302, 8.194, 23.743], [0.889, 5.738, 15.954], [6.307, 9.627, 22.215], [8.06, 0.537, 21.731], [1.023, 0.559, 19.703], [8.014, 6.026, 19.6], [6.3, 4.379, 22.212], [9.953, 1.9, 19.528], [9.799, 2.946, 23.74], [2.802, 0.503, 23.68], [8.053, 7.042, 23.314], [2.801, 2.944, 23.738], [2.672, 9.646, 15.857], [1.122, 9.987, 17.986], [1.054, 8.512, 21.916], [9.798, 5.753, 23.682], [2.805, 9.628, 22.213], [9.787, 6.856, 15.17], [7.417, 4.156, 14.793], [0.407, 7.697, 13.571], [2.753, 8.567, 17.794], [1.028, 7.097, 17.615], [1.877, 6.964, 14.828], [9.462, 4.64, 16.252], [7.688, 7.22, 17.142], [2.837, 3.29, 18.042], [8.105, 10.488, 15.798], [6.281, 9.437, 15.976], [2.824, 3.322, 14.754], [9.824, 8.532, 17.824], [9.456, 1.283, 11.95], [0.541, 1.099, 14.136], [4.789, 3.16, 14.448], [4.502, 9.537, 15.024], [9.869, 9.389, 13.161], [9.596, 2.908, 14.908], [0.94, 4.018, 14.679]]}, "structure_after_r2SCAN": {"cell_angstrom": [10.5, 10.5, 29.0], "elements": "O O Si O O O O Si Si O O Si O O O Si O O Si Si Si O O Si O O O Si O O Si Si O O O O O Si Si O O O Si Si O O Si O O Si O O O O O O O O O Si O Si Si O O O O Si Si O O Si O Hf O Hf O Hf Hf O O Hf Hf O O O O Hf O O O O O O O Hf O Hf O Hf O Hf O O Hf O O Hf O O O Hf O Hf O O O O O Hf O O O Hf O O O O Hf Hf O Hf Hf Hf O O O Hf O O O O O Hf O O In In O O O O In In O In In O O O In O In O", "tags": "01110100010100111001001000001100110001001010111011101010000110101111011111221112112122221122211211111212211122222222111112111212122112122221122211111111111111111111", "positions_angstrom": [[2.293, 9.936, 7.233], [6.178, 9.468, 10.883], [7.088, 9.564, 9.56], [2.619, 5.364, 10.923], [10.026, 10.475, 7.438], [0.274, 5.966, 12.343], [7.614, 9.796, 6.129], [3.198, 8.731, 6.638], [0.568, 2.601, 8.706], [2.378, 1.578, 15.745], [9.346, 1.275, 5.341], [4.783, 10.089, 11.4], [1.461, 1.271, 8.714], [9.196, 4.045, 5.472], [9.863, 9.121, 15.313], [6.916, 6.648, 9.643], [7.547, 6.238, 13.309], [6.15, 9.936, 8.285], [1.002, 10.329, 8.132], [10.445, 0.117, 12.384], [3.392, 6.002, 7.514], [3.493, 7.612, 7.791], [5.88, 4.561, 12.32], [0.441, 7.893, 5.838], [5.853, 1.203, 6.323], [0.282, 7.858, 7.48], [1.754, 5.787, 7.581], [6.083, 5.442, 6.78], [7.819, 5.572, 10.546], [4.985, 1.172, 11.189], [0.398, 6.431, 8.29], [9.341, 2.633, 6.262], [5.887, 6.806, 10.953], [4.366, 3.381, 10.427], [2.081, 8.043, 5.566], [0.166, 2.857, 7.164], [4.703, 9.292, 6.156], [3.106, 4.233, 9.835], [6.062, 10.117, 6.668], [10.09, 9.16, 5.257], [2.874, 4.566, 15.67], [6.029, 2.026, 8.784], [5.768, 3.918, 13.794], [9.2, 10.286, 6.033], [1.053, 9.327, 9.415], [1.652, 3.6, 9.411], [1.989, 9.305, 10.727], [9.614, 5.577, 7.694], [8.212, 0.224, 9.77], [4.272, 5.301, 16.077], [9.68, 2.485, 9.565], [6.267, 6.156, 8.223], [5.395, 5.188, 14.907], [4.55, 5.86, 6.313], [3.548, 9.604, 10.452], [10.116, 6.56, 5.326], [7.469, 5.895, 6.007], [5.995, 3.833, 6.784], [8.076, 2.392, 7.241], [5.649, 2.345, 10.327], [4.446, 9.782, 12.928], [9.087, 5.544, 6.118], [8.599, 1.656, 10.46], [3.85, 4.76, 8.484], [1.393, 0.001, 11.655], [1.863, 7.869, 11.486], [7.683, 8.06, 9.339], [1.316, 6.335, 11.206], [6.465, 2.39, 7.266], [7.236, 2.488, 10.873], [0.44, 6.459, 9.843], [6.847, 5.816, 11.896], [6.054, 4.111, 19.547], [7.919, 0.168, 19.03], [4.343, 0.002, 21.142], [7.835, 1.264, 22.721], [0.824, 3.957, 17.459], [0.836, 5.424, 18.929], [0.968, 0.07, 15.65], [6.081, 2.415, 23.15], [2.674, 4.102, 19.401], [6.138, 8.195, 17.591], [9.581, 3.849, 21.619], [9.534, 9.402, 19.562], [4.342, 5.252, 21.137], [9.588, -0.027, 23.095], [0.831, 0.007, 21.138], [4.337, 6.511, 22.718], [7.95, 1.116, 14.203], [7.929, 9.324, 17.409], [9.59, 7.664, 23.148], [7.838, 7.98, 21.335], [4.34, 7.978, 21.33], [6.21, 9.308, 19.375], [4.691, 4.373, 17.382], [4.336, 1.264, 22.721], [6.099, 1.308, 19.441], [4.278, 5.517, 19.128], [5.985, 6.655, 19.001], [6.116, 2.72, 18.042], [4.493, 1.71, 17.527], [0.832, 1.264, 22.72], [4.266, 6.801, 16.701], [0.832, 2.731, 21.329], [0.834, 6.515, 22.715], [2.592, 9.371, 19.521], [10.215, 1.503, 16.35], [9.405, 2.9, 17.592], [6.091, -0.027, 23.093], [4.335, 2.726, 21.326], [2.584, 5.222, 23.08], [9.588, 9.101, 21.622], [7.83, 5.257, 21.138], [2.583, 3.845, 21.616], [7.832, 2.73, 21.331], [0.826, 5.255, 21.135], [2.36, 1.255, 18.822], [7.647, 4.153, 17.489], [4.386, 9.298, 17.544], [7.849, 5.452, 15.242], [2.636, 6.622, 19.054], [2.585, 7.662, 23.146], [7.7, 1.599, 17.475], [4.25, 0.215, 18.993], [9.525, 4.133, 19.398], [6.086, 5.222, 23.094], [9.511, 6.585, 18.786], [6.085, 7.663, 23.152], [0.792, 5.272, 15.421], [6.09, 9.097, 21.624], [7.843, 0.006, 21.14], [0.754, 0.062, 19.133], [7.787, 5.538, 18.948], [6.084, 3.848, 21.621], [9.724, 1.41, 19.008], [9.582, 2.416, 23.148], [2.585, -0.028, 23.089], [7.836, 6.512, 22.722], [2.584, 2.413, 23.146], [2.506, 9.2, 15.533], [0.781, 9.435, 17.461], [0.837, 7.981, 21.324], [9.581, 5.223, 23.09], [2.588, 9.097, 21.621], [9.555, 6.51, 15.176], [7.241, 3.658, 14.391], [-0.005, 7.639, 13.557], [2.541, 8.106, 17.472], [0.973, 6.568, 17.167], [1.615, 6.745, 14.527], [9.385, 4.097, 15.689], [7.494, 6.675, 16.925], [2.657, 2.815, 17.489], [7.942, 10.024, 15.316], [6.197, 8.842, 15.519], [2.658, 2.834, 14.141], [9.656, 7.87, 17.065], [9.477, 1.309, 11.811], [0.43, 0.748, 13.821], [4.634, 2.805, 13.891], [4.351, 9.206, 14.802], [9.725, 9.199, 12.5], [9.48, 2.42, 14.325], [0.807, 3.598, 14.071]]}, "run_times": ["melt and quench of 2 cells with the learned potential PET-MAD, 64 runs (164 atoms): 2,241 to 4,167 s each on 4 vCPUs (AMD EPYC, Intel Xeon).", "r²SCAN relaxation, 127 runs (164 atoms): 98 to 1,196 s each on 16 vCPUs (AMD EPYC, Intel Xeon).", "HSE06 single point, 4 runs (164 atoms): 420 to 508 s each on 16 vCPUs (AMD EPYC)."]}